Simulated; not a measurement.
{"formula": "BaCuPd2F8", "space_group": "P-1", "property": "magnetic ordering temperature, exchange couplings and magnons", "method": {"name": "r²SCAN+U (U = 3 eV on Cu) fit to collinear orders' energies, with a classical Monte Carlo", "program": "The DFT code and UppASD 6.0.2", "known_error": "Our tests had too few crystals with such spins to give its error."}, "notes": ["The couplings are from the energies of collinear orders, with the relaxed crystal held. 14 runs were made, in cells of up to 24 atoms. The k-meshes have 30 to 36 points.", "The Curie–Weiss temperature is much rougher than an ordering temperature, and can have the wrong sign where couplings compete.", "With the same couplings, quantum spins S would have mean-field and Curie–Weiss temperatures (S + 1)/S times as large as these classical ones.", "With a U the couplings and magnons may still be too strong. Classical spins order too low, which can hide that in the temperature.", "The remaining notes are on the crystal's structure and ground state.", "In our tests on five chlorides and bromides, the gap in r²SCAN with a U was up to 1.5 eV too narrow. We have tested no fluoride, whose gap may be several eV too narrow.", "r²SCAN+U can choose the wrong magnetic order, or give one to a crystal that really has none.", "Where Cu is beyond divalent, the gap and the moments can be false: r²SCAN with a U gave both to LaCuO₃, whose films are paramagnetic metals (Wang et al., arXiv:2504.07369, 2025)."], "caution": "Some of these results are doubtful; see the notes after them.", "values": {"neel_temperature_K": null}, "structure": {"cell": {"a": 4.509, "b": 5.116, "c": 7.894, "alpha": 81.09, "beta": 93.41, "gamma": 85.85}, "sites": [["Ba", "1a", 0, 0, 0], ["Cu", "1b", 0, 0, 0.5], ["Pd", "2i", 0.4505, 0.4663, 0.2874], ["F", "2i", 0.1289, 0.7339, 0.3123], ["F", "2i", 0.202, 0.7951, 0.7257], ["F", "2i", 0.319, 0.2174, 0.4801], ["F", "2i", 0.4442, 0.2804, 0.911]], "relaxed_in": "r²SCAN+U (U = 3 eV on Cu)", "starting_structure": "a calculated one from the Alexandria database"}, "ground_state": {"method": "r²SCAN+U", "program": "dft", "energy_above_hull_meV_per_atom": 65, "magnetic_order": "antiferromagnetic"}, "notes_on_the_results": {"notes": ["Without a U, this fit gave KCuF₃ five times its measured temperature, so with spins on Cu none of the figures below is given as a value.", "They are fitted to E = −Σ J e·e over pairs of unit vectors, so a positive J favours parallel spins. There are 6 couplings, out to 8.9 Å, which take in those of longer bonds. Of the couplings, 2 are too small to tell from none, and taken as none. The fit has no separate term for one bond within that reach, at 7.06 Å, so its coupling is either missing or taken in by others. The fit misses the energies by 0.00 meV per spin, where those energies span 1.1 meV per spin. The spins are Cu 1.0 μB, by the orders' net moments.", "The chief couplings in meV, each with the first atom's number of such neighbours and how their spins lie: Cu–Cu +0.28 (2 at 4.51 Å, parallel), −0.09 (2 at 5.12 Å, opposed), −0.27 (2 at 6.57 Å, opposed), −0.01 (2 at 8.72 Å, opposed).", "All of one atom's couplings add up to: Cu +1.29 meV. In such a sum each counts as positive where it favours this order. In the model, parallel spins lie 0.73 meV per spin above this order, with the structure held.", "In the model this order is stable against every small turn, so no spiral, canting or other order lies lower.", "In a classical Monte Carlo (UppASD) it orders at 2.8 K, against 5.0 K in mean field. In one direction its order has next to no stiffness, since its layers or chains are hardly coupled or since couplings cancel, and a lone layer or chain of such spins never quite orders. So the Monte Carlo's figure is only an estimate: the temperature at which the order spreads across the finite sample that was simulated, or across one of its layers. Whether and where the real crystal orders would depend on its anisotropy and on quantum fluctuations, which are left out. The Curie–Weiss temperature is −0.71 K for these classical spins.", "Magnons, by UppASD's linear spin-wave theory without anisotropy: their band is 3.7 meV wide, and long waves travel at 1.4 km/s in the fastest direction and 0.22 in the slowest."]}, "run_times": {"this_property": ["r²SCAN+U single point, 14 runs (24 atoms, spin-polarised): from 13 s (36 k-points) to 27 s (32 k-points) on 16 vCPUs, summing to 4.0 min.", "UppASD, classical Heisenberg Monte Carlo temperature scan with the model's ground state and spin waves (2 spins and 8 couplings per cell, supercells of some thousands of spins): 46 s on 16 vCPUs (AMD EPYC).", "Together these used 76 vCPU-minutes."]}}